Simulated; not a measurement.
{"formula": "Sr2W2N5", "space_group": "C2/m", "property": "surface energy and work function", "of": {"face": "(1 0 0)", "termination": "N, with W at 0.34 Å beneath it as cut"}, "method": {"name": "r²SCAN on a slab", "program": "dft", "known_error": "In our r²SCAN tests, work functions were 0.2 eV too low on average and up to 0.7 (37 faces of 16 crystals), and five elements' mean surface energies within 21% of measurement; compounds' are untested."}, "notes": ["The surface stress is rough: in our test on one face of a metal, it went from 0.8 to 1.9 N/m with the mesh and the thickness.", "The slab is bare and stoichiometric. A learned potential (PET-OMat) chose its cut and starting positions, from which r²SCAN relaxed it, with its middle held. A reconstruction may have been missed, and no other thickness was tried.", "The values leave out spin–orbit coupling."], "values": {"surface_energy_J_per_m2": 1.0, "work_function_eV": 3.04, "tensile_surface_stress_averaged_over_directions_N_per_m": 3.8, "outer_atoms_move_out_from_slab_middle_A": {"N": 0.09}}, "structure": {"cell": {"a": 11.814, "b": 3.878, "c": 6.214, "beta": 100.42}, "sites": [["Sr", "4i", 0.4132, 0, 0.6827], ["W", "4i", 0.1477, 0, 0.893], ["N", "2a", 0, 0, 0], ["N", "4i", 0.122, 0, 0.6023], ["N", "4i", 0.3229, 0, 0.0175]], "relaxed_in": "r²SCAN", "starting_structure": "a calculated one from the Open Quantum Materials Database", "slab": {"atoms": 27, "thickness_A": 17.4, "surface_cell": {"a": 3.88, "b": 6.21, "gamma": 90.0}}}, "ground_state": {"method": "r²SCAN", "program": "dft", "energy_above_hull_meV_per_atom": 48, "magnetic_order": "none"}, "notes_on_the_results": {"notes": ["The cut breaks 8.3 W–N (2.07 Å) and 8.3 W–W (3.19 Å) bonds per nm², besides 8.3 Sr–N (3.39 Å) contacts, for the two new faces together."]}, "run_times": {"this_property": ["The learned potential PET-OMat, first guess at the structure, which DFT may not use (9 atoms): 12 s on 4 vCPUs (AMD EPYC).", "The learned potential PET-OMat, screening and relaxations of candidate slabs, 3 runs (at most 112 atoms): from 52 s (1 face) to 7.0 min (14 faces) on 16 vCPUs, summing to 9.4 min.", "r²SCAN relaxation in a fixed cell, 3 runs (cell with vacuum): from 36 s (27 atoms, 60 k-points, 6 steps) to 48 s (54 atoms, 24 k-points, 7 steps) on 16 vCPUs, summing to 2.1 min.", "r²SCAN single point, 6 runs: from 17 s (9 atoms, 2,156 k-points) to 57 s (54 atoms, 45 k-points, cell with vacuum) on 16 vCPUs, summing to 3.2 min.", "Together these used 4.0 vCPU-hours.", "These runs were for 3 cuts of its faces together."]}}